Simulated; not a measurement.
{"formula": "CaB2O4", "space_group": "Pbcn", "property": "phonon spectrum", "method": {"name": "harmonic phonons by finite displacements in r²SCAN", "program": "The DFT code for the forces and phonopy 4.13 for the interpolation, with our own scripts for the force constants and sums", "known_error": "In our tests of r²SCAN on insulators without moments, the highest optical frequency at Γ, without any longitudinal shift, was typically 1.3% from the measured one (91 crystals) and the entropy at 298 K 1.2% (62), with nine in ten within about 6 and 4%, but one soft polar mode was 30% too low."}, "notes": ["The force constants are from frozen waves at 8 distinct wavevectors, on a superlattice that is at least 8 Å across.", "The LO–TO splitting is from Born charges and ε∞ found by perturbation theory with r²SCAN.", "On a superlattice under 10 Å across the displacements may be off by 5% or more, since it has few of the long waves on which they rest.", "The sums over the modes are given whether or not the crystal survives to each temperature, and leave out anharmonicity and thermal expansion.", "An instability between the calculated wavevectors could be missed, as could a weak one to a uniform strain.", "The Debye temperature is that of a Debye spectrum with the same mean frequency, and can lie far from the usual one, which rests on the sound waves.", "The dispersion's lines are in the reciprocal axes of the conventional cell, and run from Γ up to the wave that doubles the primitive cell. A point with * is interpolated, which is least sure for the lowest branches, and can make a real mode imaginary. At ζ = 0 the longitudinal modes have their shift for that direction. On a superlattice under 10 Å across, a low mode with * can be off by half or more, as one was in our test of HfVGe.", "Wavevectors q are in the reciprocal axes of the conventional cell.", "The remaining notes are on the crystal's structure and ground state.", "A real form can lie above another if it is made at high pressure or temperature. DFT can also misrank two forms, as r²SCAN puts rutile above anatase, and hcp Co above bcc.", "The gap in r²SCAN is typically 20 to 30% too narrow, by our tests."], "caution": "The crystal's structure or ground state is in some doubt; see the notes after the results.", "structure": {"cell": {"a": 11.601, "b": 4.284, "c": 6.19}, "sites": [["Ca", "4c", 0, 0.2258, 0.25], ["B", "8d", 0.1924, 0.3287, 0.6263], ["O", "8d", 0.0864, 0.2278, 0.5906], ["O", "8d", 0.2079, 0.3482, 0.1493]], "relaxed_in": "r²SCAN", "starting_structure": "a measured one from the Crystallography Open Database"}, "values": {"has_imaginary_modes": false, "highest_frequency_cm-1": 1604, "optical_frequencies_at_gamma_cm-1": [74, 86, 95, 99, 117, 119, 131, 132, 137, 150, 156, 165, 172, 174, 175, 178, 178, 180, 192, 206, 208, 227, 228, 232, 249, 268, 287, 287, 294, 294, 303, 304, 323, 330, 336, 346, 352, 369, 371, 384, 386, 636, 640, 643, 644, 660, 662, 666, 669, 670, 671, 709, 711, 720, 720, 726, 727, 733, 733, 764, 766, 1089, 1090, 1091, 1091, 1162, 1162, 1164, 1164, 1194, 1200, 1201, 1202, 1421, 1423, 1423, 1458, 1462, 1498, 1500, 1604], "frequencies_at_zone_boundary_cm-1": {"q = (1/2, 0, 0)": [45, 45, 70, 70, 97, 97, 112, 112, 115, 115, 136, 136, 146, 146, 164, 164, 169, 169, 178, 178, 181, 181, 202, 202, 230, 230, 260, 260, 284, 284, 289, 289, 308, 308, 316, 316, 342, 342, 358, 358, 377, 377, 379, 379, 638, 638, 644, 644, 661, 661, 668, 668, 671, 671, 710, 710, 720, 720, 726, 726, 733, 733, 765, 765, 1090, 1090, 1091, 1091, 1162, 1162, 1164, 1164, 1197, 1197, 1202, 1202, 1423, 1423, 1460, 1460, 1499, 1499, 1604, 1604], "q = (0, 0, 1/2)": [59, 59, 79, 79, 102, 102, 111, 111, 127, 127, 136, 136, 154, 154, 160, 160, 174, 174, 179, 179, 199, 199, 218, 218, 220, 220, 246, 246, 255, 255, 264, 264, 314, 314, 330, 330, 330, 330, 372, 372, 374, 374, 385, 385, 640, 640, 643, 643, 663, 663, 666, 666, 702, 702, 711, 711, 722, 722, 724, 724, 751, 751, 763, 763, 1090, 1090, 1091, 1091, 1163, 1163, 1163, 1163, 1198, 1198, 1202, 1202, 1417, 1417, 1472, 1472, 1482, 1482, 1497, 1497], "q = (1/2, 0, 1/2)": [83, 83, 83, 83, 96, 96, 96, 96, 135, 135, 135, 135, 154, 154, 154, 154, 174, 174, 174, 174, 206, 206, 206, 206, 234, 234, 234, 234, 262, 262, 262, 262, 318, 318, 318, 318, 354, 354, 354, 354, 380, 380, 380, 380, 641, 641, 641, 641, 664, 664, 664, 664, 706, 706, 706, 706, 723, 723, 723, 723, 755, 755, 755, 755, 1090, 1090, 1090, 1090, 1163, 1163, 1163, 1163, 1200, 1200, 1200, 1200, 1453, 1453, 1453, 1453, 1486, 1486, 1486, 1486], "q = (0, 1/2, 0)": [93, 93, 112, 112, 115, 115, 126, 126, 134, 134, 163, 163, 169, 169, 178, 178, 192, 192, 194, 194, 209, 209, 222, 222, 226, 226, 258, 258, 284, 284, 292, 292, 294, 294, 316, 316, 446, 446, 456, 456, 459, 459, 473, 473, 541, 541, 543, 543, 547, 547, 549, 549, 673, 673, 675, 675, 722, 722, 722, 722, 904, 904, 909, 909, 912, 912, 915, 915, 1254, 1254, 1258, 1258, 1297, 1297, 1328, 1328, 1443, 1443, 1450, 1450, 1456, 1456, 1487, 1487], "q = (1/2, 1/2, 0)": [96, 96, 99, 99, 124, 124, 134, 134, 136, 136, 155, 155, 168, 168, 174, 174, 198, 198, 205, 205, 207, 207, 220, 220, 224, 224, 247, 247, 286, 286, 294, 294, 295, 295, 315, 315, 447, 447, 455, 455, 461, 461, 470, 470, 541, 541, 544, 544, 546, 546, 549, 549, 674, 674, 675, 675, 722, 722, 722, 722, 905, 905, 908, 908, 913, 913, 914, 914, 1256, 1256, 1256, 1256, 1307, 1307, 1316, 1316, 1445, 1445, 1450, 1450, 1460, 1460, 1484, 1484], "q = (1/2, 1/2, 1/2)": [111, 111, 111, 111, 117, 117, 117, 117, 144, 144, 144, 144, 165, 165, 165, 165, 188, 188, 188, 188, 222, 222, 222, 222, 239, 239, 239, 239, 280, 280, 280, 280, 322, 322, 322, 322, 453, 453, 453, 453, 465, 465, 465, 465, 543, 543, 543, 543, 546, 546, 546, 546, 700, 700, 700, 700, 701, 701, 701, 701, 909, 909, 909, 909, 912, 912, 912, 912, 1278, 1278, 1278, 1278, 1285, 1285, 1285, 1285, 1450, 1450, 1450, 1450, 1464, 1464, 1464, 1464], "q = (0, 1/2, 1/2)": [111, 111, 111, 111, 119, 119, 119, 119, 139, 139, 139, 139, 165, 165, 165, 165, 188, 188, 188, 188, 218, 218, 218, 218, 252, 252, 252, 252, 272, 272, 272, 272, 324, 324, 324, 324, 449, 449, 449, 449, 468, 468, 468, 468, 543, 543, 543, 543, 547, 547, 547, 547, 700, 700, 700, 700, 701, 701, 701, 701, 908, 908, 908, 908, 912, 912, 912, 912, 1276, 1276, 1276, 1276, 1287, 1287, 1287, 1287, 1449, 1449, 1449, 1449, 1465, 1465, 1465, 1465]}, "dispersion_cm-1": {"(ζ, 0, 0)": {"ζ = 0": [0, 0, 0, 74, 86, 95, 99, 117, 119, 131, 132, 137, 150, 156, 165, 172, 174, 175, 178, 179, 181, 192, 206, 208, 228, 232, 249, 257, 268, 287, 287, 294, 294, 304, 323, 330, 336, 346, 352, 365, 369, 371, 384, 386, 636, 641, 643, 644, 660, 662, 666, 669, 670, 671, 709, 711, 719, 720, 726, 727, 733, 733, 764, 766, 1089, 1090, 1091, 1091, 1162, 1162, 1163, 1164, 1194, 1200, 1202, 1202, 1423, 1423, 1458, 1462, 1498, 1500, 1603, 1604], "ζ = 1/4*": [23, 37, 59, 65, 90, 91, 101, 116, 116, 124, 134, 145, 149, 152, 166, 170, 173, 173, 175, 179, 181, 184, 196, 206, 228, 232, 258, 260, 277, 285, 288, 291, 293, 309, 321, 325, 338, 345, 353, 363, 372, 374, 382, 384, 637, 640, 643, 644, 660, 662, 667, 668, 670, 671, 709, 710, 720, 720, 726, 727, 733, 733, 764, 766, 1089, 1090, 1091, 1091, 1162, 1162, 1164, 1164, 1195, 1199, 1202, 1202, 1423, 1423, 1459, 1461, 1499, 1499, 1604, 1604], "ζ = 1/2": [45, 45, 70, 70, 97, 97, 112, 112, 115, 115, 136, 136, 146, 146, 164, 164, 169, 169, 178, 178, 181, 181, 202, 202, 230, 230, 260, 260, 284, 284, 289, 289, 308, 308, 316, 316, 342, 342, 358, 358, 377, 377, 379, 379, 638, 638, 644, 644, 661, 661, 668, 668, 671, 671, 710, 710, 720, 720, 726, 726, 733, 733, 765, 765, 1090, 1090, 1091, 1091, 1162, 1162, 1164, 1164, 1197, 1197, 1202, 1202, 1423, 1423, 1460, 1460, 1499, 1499, 1604, 1604]}, "(0, ζ, 0)": {"ζ = 0": [0, 0, 0, 74, 86, 95, 99, 117, 121, 131, 132, 137, 150, 156, 165, 174, 175, 178, 179, 180, 192, 206, 208, 227, 228, 232, 236, 249, 268, 287, 287, 294, 294, 303, 312, 323, 330, 336, 352, 356, 369, 371, 384, 386, 641, 643, 644, 651, 660, 662, 666, 669, 670, 671, 711, 719, 720, 721, 726, 727, 733, 733, 764, 768, 1089, 1090, 1091, 1091, 1162, 1163, 1164, 1194, 1200, 1201, 1202, 1349, 1421, 1423, 1423, 1458, 1481, 1498, 1500, 1604], "ζ = 1/4*": [53, 81, 85, 109, 115, 116, 124, 129, 141, 143, 155, 158, 171, 173, 173, 179, 181, 186, 188, 190, 198, 215, 217, 222, 225, 234, 251, 252, 278, 280, 288, 288, 294, 298, 321, 328, 356, 360, 371, 372, 403, 406, 407, 432, 567, 568, 575, 583, 646, 646, 651, 655, 676, 676, 685, 686, 704, 705, 738, 738, 797, 813, 815, 815, 1004, 1007, 1016, 1018, 1202, 1203, 1239, 1243, 1246, 1276, 1279, 1343, 1420, 1429, 1429, 1454, 1478, 1485, 1489, 1541], "ζ = 1/2": [93, 93, 112, 112, 115, 115, 126, 126, 134, 134, 163, 163, 169, 169, 178, 178, 192, 192, 194, 194, 209, 209, 222, 222, 226, 226, 258, 258, 284, 284, 292, 292, 294, 294, 316, 316, 446, 446, 456, 456, 459, 459, 473, 473, 541, 541, 543, 543, 547, 547, 549, 549, 673, 673, 675, 675, 722, 722, 722, 722, 904, 904, 909, 909, 912, 912, 915, 915, 1254, 1254, 1258, 1258, 1297, 1297, 1328, 1328, 1443, 1443, 1450, 1450, 1456, 1456, 1487, 1487]}, "(0, 0, ζ)": {"ζ = 0": [0, 0, 0, 74, 88, 95, 99, 117, 119, 131, 132, 137, 156, 159, 165, 172, 174, 175, 178, 179, 180, 192, 206, 208, 227, 228, 232, 255, 287, 287, 294, 294, 303, 304, 316, 323, 330, 336, 346, 369, 371, 373, 384, 386, 636, 641, 644, 644, 660, 662, 666, 669, 670, 709, 711, 715, 719, 720, 726, 727, 733, 761, 764, 766, 1089, 1090, 1091, 1091, 1162, 1162, 1163, 1164, 1194, 1200, 1201, 1202, 1421, 1423, 1423, 1458, 1462, 1500, 1505, 1604], "ζ = 1/4*": [33, 41, 67, 86, 93, 97, 102, 106, 116, 128, 138, 138, 154, 157, 161, 166, 174, 177, 181, 181, 182, 190, 208, 217, 234, 238, 239, 240, 257, 276, 277, 282, 308, 315, 317, 329, 331, 332, 363, 370, 372, 373, 384, 386, 637, 641, 643, 644, 661, 663, 665, 668, 684, 708, 711, 713, 720, 721, 725, 726, 738, 761, 761, 765, 1089, 1090, 1090, 1091, 1162, 1162, 1163, 1163, 1196, 1200, 1201, 1202, 1417, 1419, 1446, 1462, 1467, 1489, 1498, 1566], "ζ = 1/2": [59, 59, 79, 79, 102, 102, 111, 111, 127, 127, 136, 136, 154, 154, 160, 160, 174, 174, 179, 179, 199, 199, 218, 218, 220, 220, 246, 246, 255, 255, 264, 264, 314, 314, 330, 330, 330, 330, 372, 372, 374, 374, 385, 385, 640, 640, 643, 643, 663, 663, 666, 666, 702, 702, 711, 711, 722, 722, 724, 724, 751, 751, 763, 763, 1090, 1090, 1091, 1091, 1163, 1163, 1163, 1163, 1198, 1198, 1202, 1202, 1417, 1417, 1472, 1472, 1482, 1482, 1497, 1497]}}, "density_of_states": {"bin_width_cm-1": 100, "percent_of_modes": [3, 21, 14, 9, 5, 4, 9, 8, 2, 2, 3, 2, 7, 1, 9, 1, 0]}, "mean_frequency_cm-1": 591, "mean_frequency_by_element_cm-1": {"Ca": 206, "B": 914, "O": 525}, "debye_temperature_of_the_mean_frequency_K": 1133, "widest_gap_cm-1": 71, "branch_groups": [{"branches": 44, "range_cm-1": [0, 474], "kinetic_energy_percent": {"O": 63, "Ca": 27}}, {"branches": 24, "range_cm-1": [524, 1091], "kinetic_energy_percent": {"O": 62, "B": 38}}, {"branches": 8, "range_cm-1": [1162, 1349], "kinetic_energy_percent": {"B": 61, "O": 39}}, {"branches": 8, "range_cm-1": [1416, 1604], "kinetic_energy_percent": {"B": 72, "O": 28}}], "zero_point_energy_meV_per_atom": 109.8, "vibrational_free_energy_meV_per_atom": {"50 K": 110, "100 K": 109, "200 K": 102, "298 K": 89, "600 K": 22, "1000 K": -116}, "vibrational_entropy_J_per_K_mol_atoms": {"50 K": 0.8, "100 K": 3.6, "200 K": 9.7, "298 K": 15.0, "600 K": 27.3, "1000 K": 38.4}, "isochoric_heat_capacity_J_per_K_mol_atoms": {"50 K": 2.2, "100 K": 6.3, "200 K": 11.4, "298 K": 14.7, "600 K": 20.3, "1000 K": 22.9}, "isochoric_specific_heat_at_298_K_J_per_g_K": 0.821, "mean_on_site_force_constant_N_per_m": {"Ca": 119, "B": 659, "O": 404}, "rms_displacement_along_one_axis_at_298_K_Å": {"Ca": 0.088, "B": 0.086, "O": 0.103}, "rms_displacement_along_one_axis_at_0_K_Å": {"Ca": 0.049, "B": 0.055, "O": 0.061}, "rms_displacement_by_axis_at_298_K_Å": {"Ca": {"a": 0.084, "b": 0.09, "c": 0.09}, "B": {"a": 0.076, "b": 0.072, "c": 0.107}, "O": {"a": 0.081, "b": 0.083, "c": 0.135}}}, "measured": ["Measured: heat capacity 104.4 J/(mol K) (300 K).", "Measured: heat capacity 103.9 J/(mol K) (298 K).", "Measured: standard entropy 105.02 J/(mol K) (298 K).", "Measured: standard entropy 104.85 J/(mol K), or 14.979 J/(K·mol of atoms) (single crystal, 298 K).", "Measured: standard entropy 104.85 J/(mol K) (single crystal, 298 K)."], "ground_state": {"method": "r²SCAN", "program": "dft", "energy_above_hull_meV_per_atom": 22, "magnetic_order": "none"}, "notes_on_the_results": {"notes": ["The optical frequencies at Γ are without the shift of the longitudinal modes, which takes none above the highest.", "The zone's boundary is listed only where a wave doubles the cell. The softest mode there has 51% of its kinetic energy on O, 35% on Ca and 14% on B, and moves the atoms mostly along c.", "The remaining notes are on the crystal's structure and ground state.", "The crystal lies 22 meV per atom above another structure of this formula, a measured one (COD 9009534) in space group Pccn."]}, "run_times": {"this_property": ["r²SCAN single point (28 atoms, 48 k-points): 30 s on 4 vCPUs (AMD EPYC).", "r²SCAN single point, 99 runs: from 8 s (28 atoms, 48 k-points) to 37 s (56 atoms, 24 k-points) on 16 vCPUs, summing to 33 min.", "r²SCAN DFPT permittivity and Born charges with their ground state (28 atoms, 36 k-points, further k-points of its own for the field's response): 12 s on 16 vCPUs (AMD EPYC).", "phonopy, phonon spectrum and thermal properties from given force constants (28 atoms): 14 s on 4 vCPUs (Intel Xeon).", "phonopy, phonon density of states from given force constants (28 atoms): 3 s on 4 vCPUs (Intel Xeon).", "phonopy, phonon dispersion from given force constants (28 atoms): 3 s on 4 vCPUs (Intel Xeon).", "Together these used 8.9 vCPU-hours."]}}